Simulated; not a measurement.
{"material": "I4/mmm TiH₂(101) on P6/mmm MgB₂(0001)", "family": "joints between two conductors", "design": {"substrate": "MgB2", "film": "TiH2", "fit": 1}, "method": "One abrupt interface between two stoichiometric slabs in vacuum, at 0 K, with the film strained to the substrate. Indices are on the axes of each space group's standard setting. Each crystal was relaxed beforehand in r²SCAN+rVV10 in VASP. The learned potential PET-MAD ranked its faces and endings, and with D3 chose the arrangement, and but for magnetic metals and some other magnets set the film's thinning and inner displacements and each slab's far face, which DFT holds as they are. r²SCAN+rVV10 in our DFT code (PAW, 480 eV, dipole correction) relaxed up to 6 Å on each side of the interface, and the same atoms of each slab alone, for up to three pairs of endings. The values are those of the pair with the highest work of separation less the cost of its two cuts, which is the potential's less what the bare slabs gain in DFT.", "check_against_measurements": {"summary": "The works were compared with published values for 30 pairs. The 6 pairs of solid elements, whose values rest on estimated surface energies, were 0.27 J/m² off (root mean square), but the 24 of a metal on a carbide, nitride or boride, mostly measured as liquid drops and then raised by 28% (the median by which the solid metals' calculated surface energies exceed their liquids' measured surface tensions), were 1.3 J/m² too high on average, and their differences hardly beat predicting none (1.15 against 1.26 J/m²). The work functions of 41 faces, nearly all of elements, were 0.31 eV off, and 0.11 eV too low on average. Works between other compounds, and the distance, are unchecked. About a fifth of the library was added after this comparison: most of its magnets, ordered alloys and semimetals, every crystal of over 24 atoms, and those with Pr, Nd or a noble gas.", "properties": {"work of separation": {"bar": "missed, with an error in a change of 1.18 J/m², against a bar of 0.45 and 1.44 for predicting no change", "least_change_taken_as_resolved": "1.45 J/m²"}, "contact potential": {"bar": "missed, with an error in a change of 0.41 eV, against a bar of 0.30 and 0.82 for predicting no change", "least_change_taken_as_resolved": "0.45 eV"}}}, "warnings": ["Nothing tests how far the two crystals would react in time, or whether this interface could be grown. Other faces, endings or oxygen contents can give very different values."], "substrate": {"formula": "MgB2", "space_group": "P6/mmm", "lattice_lengths_A": [3.068, 3.068, 3.491], "face": "(0001)", "cells_in_the_ending": 1, "outer_planes_before_relaxing": "B₂, Mg at 1.7 Å", "on_the_relaxed_bare_face": "each element's outermost atom lies at a depth of 0.0 Å for B and 1.7 Å for Mg", "bare_work_function_eV": 6.03}, "film": {"formula": "TiH2", "space_group": "I4/mmm", "lattice_lengths_A": [3.194, 3.194, 4.168], "face": "(101)", "cells_in_the_ending": 1, "outer_planes_before_relaxing": "H, Ti at 0.6 Å, H at 1.3 Å, H at 2.5 Å", "on_the_relaxed_bare_face": "each element's outermost atom lies at a depth of 0.0 Å for H and 0.9 Å for Ti", "note": "The lattice lengths are the unstrained crystal's, and the bare levels the strained film's.", "bare_work_function_eV": 4.24}, "fit": "1 cell of TiH₂(101) on 1 of MgB₂(0001), with [1-1-1] along [11-20], in 8.1 Å² and 24 atoms; the film is strained by +1.2% and −4.0% in the plane and +1.4% along its normal", "values": {"work_of_separation_J_per_m2": 4.89, "shortest_distance_across_A": 2.16, "contact_potential_eV": -1.79}, "standard_errors": {}, "definitions": {"work_of_separation_J_per_m2": "The energy to part the interface into two relaxed slabs, with the film still strained.", "shortest_distance_across_A": "The shortest distance between an atom of the substrate and one of the film.", "contact_potential_eV": "The film's work function less the substrate's, on the bare faces that join."}, "search": ["the learned potential PET-MAD, with D3's dispersion, relaxed 32 placings of 2 pairs of endings, and has a work of separation of 5.61 J/m² for this one", "MgB₂ ends, before relaxing and in one cell of its face, in B₂, Mg at 1.7 Å", "TiH₂ ends, before relaxing and in one cell of its face, in H, Ti at 0.6 Å, H at 1.3 Å, H at 2.5 Å"], "other_endings": [], "bonding": "shortest distance across 2.16 Å (H–B, the film's atom first); contacts within 1.17 times their covalent radii and 0.7 Å of both atoms' shortest: Ti–B 73.6 per nm² at 2.43–2.45 Å", "structure": {"cell_A": [[3.068, 0.0, 0.0], [-1.534, 2.657, 0.0], [0.0, 0.0, 35.84]], "symbols": "Mg B B Mg B B Mg B B Mg B B H Ti H H Ti H H Ti H H Ti H", "substrate_atoms": 12, "positions_from_the_learned_potential_A": [[0.0, 0.0, 6.85], [-0.0, 1.77, 8.5], [1.53, 0.89, 8.5], [-0.0, 0.0, 10.24], [-0.0, 1.77, 11.93], [1.53, 0.89, 11.93], [0.0, 0.0, 13.67], [0.0, 1.77, 15.37], [1.54, 0.88, 15.38], [-1.53, 2.66, 17.07], [0.0, 1.77, 18.82], [1.54, 0.88, 18.83], [-0.06, 1.74, 28.99], [1.47, 2.62, 28.2], [1.48, 0.85, 27.58], [1.51, 2.64, 26.35], [1.52, 0.88, 25.67], [-0.01, 1.76, 25.02], [1.53, 0.88, 23.76], [-0.0, 1.77, 23.11], [1.53, 2.65, 22.43], [0.0, 1.76, 21.22], [-1.53, 2.65, 20.48], [1.54, 0.88, 21.23]], "relaxed_positions_A": [[0.0, 0.0, 6.85], [-0.0, 1.77, 8.5], [1.53, 0.89, 8.5], [-0.0, 0.0, 10.24], [0.0, 1.77, 11.93], [1.53, 0.89, 11.93], [0.0, 0.0, 13.67], [0.02, 1.76, 15.43], [1.52, 0.89, 15.44], [-1.53, 2.65, 17.14], [0.0, 1.77, 18.98], [1.54, 0.88, 18.97], [-0.13, 1.77, 29.35], [1.4, 2.65, 28.56], [1.4, 0.88, 27.94], [1.44, 2.67, 26.71], [1.44, 0.91, 26.03], [-0.09, 1.79, 25.38], [1.5, 0.9, 24.09], [-0.03, 1.78, 23.42], [1.51, 2.67, 22.68], [-0.0, 1.77, 21.47], [-1.52, 2.65, 20.66], [1.54, 0.88, 21.13]], "largest_force_eV_per_A": 0.031}, "run_times": ["structure search with the learned potential PET-MAD and D3 (24 atoms): 105 s on 16 vCPUs (AMD EPYC).", "r²SCAN+rVV10 relaxation of a slab in our DFT code, 3 runs (12 to 24 atoms): 20 to 61 s each on 16 vCPUs (AMD EPYC).", "r²SCAN+rVV10 single point of a slab in our DFT code, 3 runs (12 to 24 atoms): 11 to 21 s each on 16 vCPUs (AMD EPYC)."]}